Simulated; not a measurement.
{"formula": "Zr3Cu4Si2", "space_group": "P-62m", "property": "surface energy and work function", "of": {"face": "(1 1 -2 1)", "terminations": ["2 Si, with 2 Zr at 0.22 Å beneath it as cut", "2 Cu, with Zr at 0.46 Å beneath it as cut"]}, "method": {"name": "r²SCAN on a slab", "program": "dft", "known_error": "In our r²SCAN tests, work functions were 0.2 eV too low on average and up to 0.7 (37 faces of 16 crystals), and five elements' mean surface energies within 21% of measurement; compounds' are untested."}, "notes": ["The surface stress is rough: in our test on one face of a metal, it went from 0.8 to 1.9 N/m with the mesh and the thickness.", "The cut breaks 17.9 Zr–Cu (2.60 to 3.02 Å), 10.7 Zr–Si (2.76 Å), 9.0 Cu–Cu (2.53 to 2.70 Å), 7.2 Zr–Zr (3.32 Å) and 3.6 Cu–Si (2.43 Å) bonds per nm², for the two new faces together.", "The slab's two sides differ, so its energy and stress are their means, and any pair of numbers is in the order of the terminations.", "The slab is bare and stoichiometric. A learned potential (PET-OMat) chose its cut and starting positions, from which r²SCAN relaxed it, with its middle held. A reconstruction may have been missed, and no other thickness was tried."], "values": {"mean_surface_energy_J_per_m2": 1.95, "work_function_eV": [4.28, 4.1], "mean_tensile_surface_stress_averaged_over_directions_N_per_m": 1.6, "outer_atoms_move_out_from_slab_middle_A": [{"Si": 0.06}, {"Cu": {"least": -0.24, "greatest": -0.02}}]}, "structure": {"cell": {"a": 6.332, "c": 3.987}, "sites": [["Zr", "3f", 0.4101, 0, 0], ["Cu", "1a", 0, 0, 0], ["Cu", "3g", 0.7539, 0, 0.5], ["Si", "2d", "1/3", "2/3", 0.5]], "relaxed_in": "r²SCAN", "starting_structure": "a measured one from the Crystallography Open Database", "slab": {"atoms": 45, "thickness_A": 12.4, "surface_cell": {"a": 7.48, "b": 7.48, "gamma": 94.2}}}, "ground_state": {"method": "r²SCAN", "program": "dft", "energy_above_hull_meV_per_atom": 0, "magnetic_order": "none"}, "run_times": {"this_property": ["The learned potential PET-OMat, first guess at the structure, which DFT may not use (9 atoms): 7 s on 4 vCPUs (AMD EPYC).", "The learned potential PET-OMat, screening and relaxations of candidate slabs, 3 runs (at most 112 atoms): from 25 s (1 face) to 3.4 min (11 faces) on 16 vCPUs, summing to 4.6 min.", "r²SCAN relaxation in a fixed cell, 4 runs (cell with vacuum): from 26 s (27 atoms, 36 k-points, 5 steps) to 2.2 min (54 atoms, 30 k-points, 5 steps) on 16 vCPUs (AMD EPYC), summing to 5.3 min.", "r²SCAN single point, 5 runs: from 28 s (27 atoms, 81 k-points, cell with vacuum) to 2.7 min (54 atoms, 70 k-points, cell with vacuum) on 16 vCPUs (AMD EPYC), summing to 7.2 min.", "r²SCAN single point, 3 runs (9 atoms): from 32 s (1,377 k-points) to 2.1 min (1,728 k-points) on 4 vCPUs (AMD EPYC), summing to 4.5 min.", "Together these used 4.9 vCPU-hours.", "These runs were for 4 cuts of its faces together."]}}